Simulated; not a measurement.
{"formula": "Cs2SeO4", "space_group": "Pnma", "property": "band gap", "method": {"name": "HSE06, without phonons or spin–orbit coupling, but for the values that name the coupling", "program": "dft"}, "notes": ["Coordinates of k are in the reciprocal axes of the conventional cell."], "caution": "The crystal's structure or ground state is in some doubt; see the notes after the results.", "values": {"band_gap_eV": 6.08, "gap_type": "direct", "valence_top_at": "Γ", "conduction_bottom_at": "Γ", "least_direct_gap_eV": 6.08, "band_gap_with_spin_orbit_eV": 6.08}, "structure": {"cell": {"a": 8.415, "b": 6.436, "c": 11.296}, "sites": [["Cs", "4c", 0.0114, 0.25, 0.2028], ["Cs", "4c", 0.3264, 0.25, 0.9094], ["Se", "4c", 0.2649, 0.25, 0.5808], ["O", "4c", 0.2011, 0.25, 0.4422], ["O", "4c", 0.4605, 0.25, 0.5858], ["O", "8d", 0.1955, 0.0405, 0.6477]], "relaxed_in": "r²SCAN", "starting_structure": "a measured one from the Crystallography Open Database"}, "ground_state": {"method": "r²SCAN", "program": "dft", "energy_above_hull_meV_per_atom": 0, "band_gap_eV": 4.91, "magnetic_order": "none"}, "notes_on_the_results": {"notes": ["The valence bands are as high at a point near k = (0, 0.25, 0), to within 0.01 eV.", "Spin–orbit coupling doesn't change the gap in r²SCAN on this structure, and so is taken not to change HSE06's.", "The remaining notes are on the crystal's structure and ground state.", "Learned potentials relaxed some other structures of this formula and put them higher, and DFT didn't calculate them, so one may still be lower."], "on_the_method": {"known_error": "In our tests on 19 crystals other than halides to which it gave over 6 eV, HSE06 missed the measured gap, mostly an edge of absorption, by 0.65 eV on average, and was usually too narrow."}}, "run_times": {"this_property": ["HSE06 single point with band energies (28 atoms, 12 k-points, bands at 7 k-points): 61 s on 16 vCPUs (AMD EPYC).", "r²SCAN+SOC single point with band energies (28 atoms, 18 k-points, with a search for the band edges over many further k-points): 39 s on 16 vCPUs (AMD EPYC).", "Together these used 27 vCPU-minutes.", "Of these, the runs added for a study of the band edges with spin–orbit coupling (methods run: r²SCAN+SOC) used 10 vCPU-minutes.", "A calculation may also rest on runs that weren't added for it."]}}